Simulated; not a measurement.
{"formula": "AgGaSeS", "space_group": "Cc", "property": "refractive index and optical absorption", "method": {"name": "r²SCAN by independent particles, moved to HSE06's gap, without excitons, local fields, phonons or spin–orbit coupling", "program": "dft", "known_error": "In our tests on 54 crystals with direct gaps over 1.2 eV, it missed the refractive index measured below the gap by 3% on average, while Abbe numbers were about a quarter too high, and absorption near the edge was often only half the measured."}, "notes": ["The onsets share the error of HSE06's gap. In our tests on 80 compounds of Cu or Ag, HSE06 missed the measured gap by 0.35 eV on average, and was usually too narrow.", "The remaining notes are on the crystal's structure and ground state.", "r²SCAN puts Cu's and Ag's filled d levels too high, so such a compound's gap is typically 0.6 to 1.1 eV too narrow, and can close."], "caution": "Some of these results are doubtful; see the notes after them.", "values": {"refractive_index_at_long_wavelengths": 2.55, "electronic_permittivity": 6.5, "refractive_index_at_589_nm": 2.85, "refractive_index_at_589_nm_by_polarisation": {"at 27° from c": 2.76, "along b": 2.88, "at 10° from a": 2.9}, "birefringence_at_long_wavelengths": 0.081, "birefringence_at_589_nm": 0.136, "abbe_number": null, "onset_of_direct_absorption_at_1_per_μm_eV": 1.94, "onset_above_band_gap_eV": 0.14, "onset_of_direct_absorption_at_10_per_μm_eV": 3.1, "direct_absorption_at_589_nm_per_μm": 1.7, "efficiency_of_an_ideal_solar_cell_0.5_μm_thick_by_direct_absorption_percent": 22.5}, "structure": {"cell": {"a": 8.315, "b": 8.338, "c": 6.71, "beta": 127.41}, "sites": [["Ag", "4a", 0, 0.1449, 0], ["Ga", "4a", 0.0147, 0.3787, 0.5024], ["Se", "4a", 0.1504, 0.1361, 0.746], ["S", "4a", 0.1206, 0.3995, 0.2571]], "relaxed_in": "r²SCAN", "starting_structure": "a calculated one from the Materials Project"}, "ground_state": {"method": "r²SCAN", "program": "dft", "energy_above_hull_meV_per_atom": 3, "magnetic_order": "none"}, "notes_on_the_results": {"notes": ["Every transition is moved up by 0.61 eV, which makes the least direct gap 1.80 eV, as in HSE06. That is also its band gap.", "The transition across r²SCAN's least direct gap, at Γ, is allowed: its Kane energy 2|p|²/m is 2.43 eV, as a mean over polarisations.", "Some polarisation reaches 1 per μm at 1.82 eV, and at 2.13 eV all of them do, a spread of 0.31 eV. The first polarisation lies at 52° from c and the last along b, 90° apart.", "Up to 9 eV, the mean ε₂, smoothed, has peaks of 5.4 at 3.7 eV, 5.8 at 4.3 eV, 8.4 at 5.9 eV and 8.4 at 7.3 eV.", "Light of 589 nm lies above the direct gap, so the index there is the real part of a complex one, which we haven't tested and which can change fast with the wavelength. The mean index rises by 0.0985 from 656 to 486 nm, for an Abbe number of 18.8, which doesn't count, since the crystal absorbs at or near those wavelengths.", "Sunlight (AM1.5G) offers 19.5 mA/cm² above the band gap of 1.80 eV, of which a film 500 nm thick on a mirror, with no reflection at its front, absorbs 16.3. With only the radiative loss of a perfect absorber with that gap, a film's efficiency would be 22.5%."]}, "run_times": {"this_property": ["HSE06 single point with band energies (8 atoms, 75 k-points, bands at 3 k-points): 33 s on 16 vCPUs (AMD EPYC).", "r²SCAN single point with independent-particle optics, 2 runs (8 atoms, 100 k-points): 17 s (1 k-point for the optics, 13 empty bands) and 4.6 min (35 empty bands) on 4 vCPUs (AMD EPYC).", "Together these used 28 vCPU-minutes."]}}